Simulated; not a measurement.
{"formula": "LaCu0.625Al0.375O3", "space_group": "R-3c", "property": "random alloy", "of": {"alloy": "LaCu1-xAlxO3", "x": 0.375}, "method": {"name": "r²SCAN on a special quasirandom cell of 80 atoms, at 0 K and without the entropy of mixing; the gap is HSE06's without spin–orbit coupling, from that cell's highest filled level to its lowest empty one", "program": "The DFT code, and icet 4.0 for the arrangement", "known_error": "In our tests on nine magnetic oxides of copper, HSE06's gap was always wider than the measured one, by 1.4 eV on average."}, "notes": ["The gap is that of one small arrangement, whose outermost levels may lie on a few atoms, so it can differ in a larger cell.", "Without a U, r²SCAN's gap in a compound with moments on an open d shell can be several times too narrow, or missing.", "HSE06 can hold up the moments of an open d shell, and open a false gap in a compound that is really a metal, or make a real gap far too wide.", "r²SCAN can choose the wrong magnetic order for an end member, or give one to a crystal that really has none.", "The distances are means over each shared site's 6 nearest atoms in the structure that is given, and leave out any bond that the cell has formed since.", "The formation energy is relative to double hcp La, fcc Al, fcc Cu and O₂ molecules."], "caution": "Some of these results are doubtful; see the notes after them.", "structure": {"cell": {"a": 5.448, "c": 13.19}, "sites": [["La", "6a", 0, 0, 0.25], [{"Cu": 0.625, "Al": 0.375}, "6b", 0, 0, 0], ["O", "18e", 0.4542, 0, 0.25]], "relaxed_in": "r²SCAN", "starting_structure": "one between the relaxed LaCuO3 and LaAlO3, both begun in the structure of LaCuO3, which is a measured one from the Crystallography Open Database"}, "values": {"band_gap_eV": 1.88, "mixing_energy_meV_per_atom": 22.6, "interaction_parameter_eV_per_shared_site": 0.482, "formation_energy_eV_per_atom": -2.75, "net_spin_moment_μB_per_atom": 0.0, "mean_sizes_of_spin_moments_in_atomic_spheres_μB": {"Cu": 0.81, "O": 0.05}, "density_g_per_cm3": 6.96, "volume_Å3_per_atom": 11.3, "volume_above_vegards_law_percent": 0.3, "mean_lengths_of_the_given_structures_bonds_Å": {"Cu–O": 1.95, "Al–O": 1.91}}, "ground_state": {"method": "r²SCAN", "program": "dft", "energy_above_hull_meV_per_atom": 23}, "notes_on_the_results": {"notes": ["The cell didn't keep the structure that is given, since the atoms of one kind of site moved 0.09 Å together, so its values are those of a distorted form.", "The cell's spins were started in the antiferromagnetic order that was found for LaCuO3. No other start was tried, so a lower state may exist, and a real alloy's spins may be disordered. The mixing energy is taken from each end member's own lowest state, which for LaAlO3 has no moments.", "The structure is the supercell's average, in LaCuO3's symmetry, and the atoms lie up to 0.13 Å from its sites. A learned potential took the relaxation's first steps, and DFT finished it."]}, "run_times": {"this_property": ["r²SCAN single point, 9 runs: from 8 s (10 atoms, 108 k-points, spin-polarised) to 42 s (20 atoms, 108 k-points, spin-polarised, light settings) on 4 vCPUs (AMD EPYC), summing to 2.2 min.", "r²SCAN single point, 3 runs (20 atoms, 108 k-points, spin-polarised, light settings): 10 to 15 s each on 16 vCPUs (AMD EPYC), summing to 36 s.", "r²SCAN relaxation, 4 runs (10 atoms): from 6 s (196 k-points, spin-polarised, 5 steps) to 10 s (7×7×7 k-mesh, spin-polarised, 5 steps) on 16 vCPUs (AMD EPYC), summing to 30 s.", "r²SCAN single point with band energies, 2 runs (10 atoms, 7×7×7 k-mesh, spin-polarised): 7 s (bands at 25 k-points) and 9 s (bands at 177 k-points) on 16 vCPUs (AMD EPYC).", "The learned potential PET-MAD, first guess at the structure, which DFT may not use (10 atoms): 9 s on 4 vCPUs (AMD EPYC).", "r²SCAN single point, 3 runs (10 atoms): from 4 s (108 k-points, spin-polarised) to 13 s (7×7×7 k-mesh) on 4 vCPUs (Intel Xeon), summing to 21 s.", "r²SCAN single point (80 atoms, 48 k-points, spin-polarised): 7.8 min on 16 vCPUs (Intel Xeon).", "r²SCAN relaxation, 2 runs (10 atoms): 17 s (4×4×4 k-mesh, 5 steps) and 21 s (108 k-points, 7 steps) on 4 vCPUs (Intel Xeon).", "r²SCAN relaxation (80 atoms, 3×3×3 k-mesh, spin-polarised, 6 steps): 5.5 min on 16 vCPUs (Intel Xeon).", "r²SCAN single point with band energies, 2 runs (10 atoms, 108 k-points): 10 s (bands at 8 k-points) and 17 s (bands at 66 k-points) on 4 vCPUs (Intel Xeon).", "r²SCAN single point with band energies, 2 runs (80 atoms, 48 k-points, spin-polarised): 5.4 min (bands at 7 k-points) and 14 min (bands at 119 k-points) on 16 vCPUs (Intel Xeon).", "The learned potential PET-OMat, relaxations of the shaken end members, with the choice of their supercell (80 atoms): 74 s on 4 vCPUs (AMD EPYC).", "icet and the learned potential PET-OMat, search for a special quasirandom structure, and its relaxation to start DFT from (80 atoms): 3.2 min on 4 vCPUs (AMD EPYC).", "HSE06 single point (80 atoms, 8 k-points, spin-polarised): 2.0 min on 32 vCPUs (AMD EPYC).", "Together these used 11 vCPU-hours.", "Its runs, timed or not, include those on its pure end members."]}}